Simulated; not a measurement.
{"formula": "Bi3MnO6", "space_group": "Cmc2_1", "property": "electric field gradients and quadrupole couplings", "method": {"name": "r²SCAN+U (U = 1.7 eV on Mn)", "program": "dft", "known_error": "In our tests on 74 crystals, none a known magnet or with a U, 83 quadrupole couplings lay typically 10% from the measured ones, but small ones can be far off, and in four salts with nearly degenerate d orbitals Fe's Mössbauer splittings were mostly 1.6 to 3 times too large."}, "notes": ["The gradients are for atoms at rest. Vzz is the tensor's principal value of largest size. A coupling is the size of eQVzz/h, for the isotope's tabulated quadrupole moment Q (Stone, IAEA, INDC(NDS)-0833, 2021, and for Bi arXiv:2503.19488). A site's number counts its element's sites in the structure's order. The gradients are calculated with harder PAW data than usual, which can change the gradients at elements other than Bi by about a tenth.", "Spin–orbit coupling is left out, which can move the gradients at and beside Bi. In our tests it moved some heavy elements' by next to nothing, and Bi's in Bi₂Se₃ by over half.", "The gradients are those of the magnetic state, whose order, uneven filling of the orbitals or slight distortion can give a site a gradient or an asymmetry that the structure's symmetry forbids. Where it makes a site's atoms differ, the largest is given. An NQR line leaves out the hyperfine field of that order, which would split it.", "The remaining notes are on the crystal's structure and ground state.", "In our tests on oxides, the gap in r²SCAN with a U missed measured ones by 0.5 eV on average, and was about as often too wide as too narrow.", "r²SCAN+U can choose the wrong magnetic order, or give one to a crystal that really has none."], "caution": "Some of these results are doubtful; see the notes after them.", "structure": {"cell": {"a": 9.626, "b": 11.362, "c": 5.462}, "sites": [["Bi", "4a", 0, 0.101, 0], ["Bi", "8b", 0.2073, 0.3711, 0.017], ["Mn", "4a", 0, 0.3746, 0.5066], ["O", "4a", 0, 0.2842, 0.7898], ["O", "4a", 0, 0.4724, 0.2079], ["O", "8b", 0.1408, 0.0238, 0.7382], ["O", "8b", 0.1666, 0.2852, 0.367]], "relaxed_in": "r²SCAN+U (U = 1.7 eV on Mn)", "starting_structure": "a calculated one from the Alexandria database"}, "values": {"sites": {"Bi1": {"Vzz_1e21_V_per_m2": -40.9, "asymmetry": 0.24, "Vzz_axis": "at 40° to its shortest bond (to O)", "isotope": "209Bi", "quadrupole_coupling_size_MHz": 418, "highest_NQR_line_MHz": 69.3}, "Bi2": {"Vzz_1e21_V_per_m2": -28.6, "asymmetry": 0.41, "Vzz_axis": "at 19° to its shortest bond (to O)", "isotope": "209Bi", "quadrupole_coupling_size_MHz": 292, "highest_NQR_line_MHz": 48.0}, "Mn": {"Vzz_1e21_V_per_m2": 2.24, "asymmetry": 0.02, "isotope": "55Mn", "quadrupole_coupling_size_MHz": 17.9, "highest_NQR_line_MHz": 5.36}, "O1": {"Vzz_1e21_V_per_m2": 6.24, "asymmetry": 0.38, "isotope": "17O", "quadrupole_coupling_size_MHz": 3.87, "highest_NQR_line_MHz": 1.13}, "O2": {"Vzz_1e21_V_per_m2": 5.1, "asymmetry": 0.82, "isotope": "17O", "quadrupole_coupling_size_MHz": 3.16, "highest_NQR_line_MHz": 0.861}, "O3": {"Vzz_1e21_V_per_m2": -4.67, "asymmetry": 0.87, "isotope": "17O", "quadrupole_coupling_size_MHz": 2.89, "highest_NQR_line_MHz": 0.781}, "O4": {"Vzz_1e21_V_per_m2": -6.42, "asymmetry": 0.51, "isotope": "17O", "quadrupole_coupling_size_MHz": 3.97, "highest_NQR_line_MHz": 1.14}}}, "ground_state": {"method": "r²SCAN+U", "program": "dft", "energy_above_hull_meV_per_atom": 75, "magnetic_order": "ferromagnetic", "kind_of_order_is_decided_in_this_method": false}, "notes_on_the_results": {"notes": ["By Löwdin's projections, Bi1's p orbital along the axis of Vzz holds 0.65 electrons, and the two across it 0.53 each on average; Bi2's p orbital along the axis of Vzz holds 0.59 electrons, and the two across it 0.54 each on average. These counts move charge from anions to cations, so they compare only between sites with like neighbours, and to about 0.03 electron. In our tests an imbalance of under 0.2 electron followed the gradient poorly.", "Where the asymmetry is near 1, Vzz's sign and axis say little.", "The remaining notes are on the crystal's structure and ground state.", "The magnetic order is undecided, since the lowest states are too close to rank with confidence.", "The gap depends on the order: in r²SCAN+U and on the same k-points, another state, with opposed spins and no net moment, has a gap that is 0.18 eV wider.", "The electrons with a U may settle in several states, and this is the lowest that a search found in this cell."]}, "run_times": {"this_property": ["r²SCAN+U single point with electric field gradients (20 atoms, 128 k-points, spin-polarised, 800 eV cutoff): 2.2 min on 16 vCPUs (AMD EPYC).", "r²SCAN+U single point (20 atoms, 128 k-points, spin-polarised): 52 s on 16 vCPUs (AMD EPYC).", "Together these used 49 vCPU-minutes."]}}